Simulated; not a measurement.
{"formula": "NaGaCr2O8", "space_group": "C2/m", "property": "electric field gradients and quadrupole couplings", "method": {"name": "r²SCAN", "program": "dft", "known_error": "In our tests on 74 crystals, 83 quadrupole couplings of various elements lay typically 10% from the measured ones, and within 25% four times in five, though small ones can be far off."}, "notes": ["The gradients are for atoms at rest. Vzz is the tensor's principal value of largest size. A coupling is the size of eQVzz/h, for the isotope's tabulated quadrupole moment Q (Stone, IAEA, INDC(NDS)-0833, 2021). A site's number counts its element's sites in the structure's order.", "The remaining notes are on the crystal's structure and ground state.", "The gap in r²SCAN is typically 20 to 30% too narrow, by our tests."], "caution": "Some of these results are doubtful; see the notes after them.", "structure": {"cell": {"a": 8.435, "b": 5.461, "c": 6.819, "beta": 90.57}, "sites": [["Na", "2a", 0, 0, 0], ["Ga", "2c", 0, 0, 0.5], ["Cr", "4i", 0.3624, 0, 0.7254], ["O", "4i", 0.2295, 0, 0.5501], ["O", "4i", 0.281, 0, 0.934], ["O", "8j", 0.026, 0.2474, 0.294]], "relaxed_in": "r²SCAN", "starting_structure": "a calculated one from the Materials Cloud three-dimensional crystals database, as copied in the data set Massive Atomic Diversity"}, "values": {"sites": {"Na": {"Vzz_1e21_V_per_m2": -0.76, "asymmetry": 0.85, "isotope": "23Na", "quadrupole_coupling_size_MHz": 1.92, "highest_NQR_line_MHz": 1.07}, "Ga": {"Vzz_1e21_V_per_m2": 1.02, "asymmetry": 0.22, "Vzz_axis": "towards a neighbouring O", "isotope": "69Ga", "quadrupole_coupling_size_MHz": 4.21, "highest_NQR_line_MHz": 2.12}, "Cr": {"Vzz_1e21_V_per_m2": 1.41, "asymmetry": 0.2, "isotope": "53Cr", "quadrupole_coupling_size_MHz": 5.11, "highest_NQR_line_MHz": 2.57}, "O1": {"Vzz_1e21_V_per_m2": 4.43, "asymmetry": 0.57, "isotope": "17O", "quadrupole_coupling_size_MHz": 2.74, "highest_NQR_line_MHz": 0.779}, "O2": {"Vzz_1e21_V_per_m2": 1.97, "asymmetry": 0.29, "isotope": "17O", "quadrupole_coupling_size_MHz": 1.22, "highest_NQR_line_MHz": 0.36}, "O3": {"Vzz_1e21_V_per_m2": 6.36, "asymmetry": 0.37, "isotope": "17O", "quadrupole_coupling_size_MHz": 3.94, "highest_NQR_line_MHz": 1.15}}}, "ground_state": {"method": "r²SCAN", "program": "dft", "energy_above_hull_meV_per_atom": 0, "magnetic_order": "none"}, "notes_on_the_results": {"notes": ["By Löwdin's projections, Ga's p orbital along the axis of Vzz holds 0.42 electrons, and the two across it 0.43 each on average. These counts move charge from anions to cations, so they compare only between sites with like neighbours, and to about 0.03 electron. In our tests an imbalance of under 0.2 electron followed the gradient poorly.", "Where the asymmetry is near 1, Vzz's sign and axis say little."]}, "run_times": {"this_property": ["r²SCAN single point with electric field gradients (12 atoms, 240 k-points): 17 s on 4 vCPUs (AMD EPYC).", "r²SCAN single point (12 atoms, 240 k-points): 25 s on 4 vCPUs (AMD EPYC).", "Together these used 2.8 vCPU-minutes."]}}